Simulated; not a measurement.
{"formula": "Na3ScSb2Te6", "space_group": "C2/m", "property": "Bader charges", "method": {"name": "r²SCAN+rVV10, with Bader's analysis of the density", "program": "our DFT code", "known_error": "In our tests on over 100 crystals, our DFT code's and VASP's mean charges of an element differed by 0.01 e in the median, and by about 0.3 e at most, in perchlorates, where our DFT code's match a calculation with all the electrons."}, "notes": ["A Bader charge is not an oxidation state: in a salt it's usually smaller, and in an alloy it also counts how the atoms share the space.", "Our own script averages the atoms' charges, and gives any maximum of the density on a bond between two like atoms of a non-metal or metalloid to those atoms.", "The values leave out spin–orbit coupling.", "The remaining notes are on the crystal's structure and ground state.", "The gap in r²SCAN+rVV10 is typically 20 to 30% too narrow, by our tests."], "structure": {"cell": {"a": 7.519, "b": 13.026, "c": 7.829, "beta": 108.68}, "sites": [["Na", "2a", 0, 0, 0], ["Na", "4g", 0, 0.3248, 0], ["Sc", "2d", 0, 0.5, 0.5], ["Sb", "4h", 0, 0.1654, 0.5], ["Te", "4i", 0.2545, 0, 0.7308], ["Te", "8j", 0.2368, 0.3387, 0.7276]], "relaxed_in": "r²SCAN+rVV10", "starting_structure": "a calculated one from the Alexandria database"}, "values": {"mean_charges_e": {"Na": 0.85, "Sc": 1.71, "Sb": 0.74, "Te": -0.95}, "mean_basin_volumes_Å3": {"Na": 10.2, "Sc": 12.1, "Sb": 24.5, "Te": 45.2}}, "ground_state": {"method": "r²SCAN+rVV10", "program": "our DFT code", "energy_above_hull_meV_per_atom": 0, "magnetic_order": "none"}, "run_times": {"this_property": ["Our DFT code, r²SCAN+rVV10 single point with Bader charges (12 atoms, 108 k-points): 19 s on 16 vCPUs (Intel Xeon)."]}}